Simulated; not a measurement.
{"formula": "Nd2ScCrO6", "space_group": "P2_1/c", "property": "relaxed structure and formation energy", "method": {"name": "r²SCAN+U (U = 1 eV on Cr)", "program": "our DFT code", "known_error": "On oxides and halides with a U in our tests, it missed measured formation enthalpies by 0.03 eV per atom and volumes by 1% on average. Its competing phases and elements may have used any of our builds. Put on one zero, their energies agreed within 0.13 meV per atom in nine of ten, but about one magnetic run in fifty ended in another state."}, "notes": ["A learned potential took the relaxation's first steps, and DFT finished it. No distortion of lower symmetry was looked for, except any that an order of spins or orbitals brings, so the crystal may be unstable against one.", "The hull is built from a list of measured and predicted phases of these elements, in the same method. Most of those were relaxed by a learned potential and then loosely by DFT, which in a few left the potential's cell as it was.", "The energies of the metals with a U, and of O₂, F₂ and Cl₂, each have a shift that is fitted to measured formation enthalpies.", "A label such as O1 counts that element's sites, in the structure's order.", "The formation energy is relative to double hcp Nd, hcp Sc (ferromagnetic in r²SCAN, unlike the real metal; the moments lower that metal by about 40 meV per Sc atom), Cr's fitted energy and O₂'s fitted energy.", "Our list of phases has no other structure of this formula, so none was compared.", "Nd is calculated as trivalent, with its 4f electrons held in the core, so their moment and levels are left out. Its PAW file is pslibrary's, regenerated with an added f projector that was set by agreement with VASP.", "Holding 4f in the core leaves false steps in formation energy from one lanthanide to the next. In our tests against measurement, and relative to La₂O₃, the sesquioxides in plain r²SCAN are bound too weakly by 0.4 eV for each Pr, 0.25 for Nd and 0.1 for Sm, and too strongly by up to 0.1 for Tb to Er and 0.2 for Tm. Gd's and Lu's, with 4f in the valence, are 0.15 and 0.2 too weak on that scale. The steps are smaller in alloys. The energy above the hull mostly cancels these steps. A frozen 4f shell overstates the lanthanides' contraction. In our r²SCAN tests against measured cells, insulators' volumes were typically 2% too large with Pr or Nd and 1 to 2% too small with Dy to Tm, against 0.5% too large with Y, La or Lu.", "In our tests on oxides, the gap in r²SCAN with a U missed measured ones by 0.5 eV on average, and was about as often too wide as too narrow.", "r²SCAN+U can choose the wrong magnetic order, or give one to a crystal that really has none."], "structure": {"cell": {"a": 5.5, "b": 5.669, "c": 9.575, "beta": 124.8}, "sites": [["Nd", "4e", 0.2638, 0.0528, 0.7502], ["Sc", "2a", 0, 0, 0], ["Cr", "2d", 0.5, 0, 0.5], ["O", "4e", 0.1622, 0.0287, 0.2559], ["O", "4e", 0.2594, 0.7005, 0.0493], ["O", "4e", 0.352, 0.2104, 0.0502]], "relaxed_in": "r²SCAN+U (U = 1 eV on Cr)", "before_relaxation": {"source": "a calculated one from the Alexandria database", "space_group": "P2_1/c", "cell": {"a": 5.539, "b": 5.739, "c": 9.658, "beta": 124.71}, "sites": [["Nd", "4e", 0.265, 0.0552, 0.7503], ["Sc", "2a", 0, 0, 0], ["Cr", "2d", 0.5, 0, 0.5], ["O", "4e", 0.1557, 0.033, 0.2551], ["O", "4e", 0.2593, 0.6996, 0.0523], ["O", "4e", 0.3559, 0.2076, 0.0529]]}}, "values": {"formation_energy_eV_per_atom": -3.512, "energy_above_hull_meV_per_atom": 5, "band_gap_eV": 3.37, "gap_is_direct": false, "least_direct_gap_eV": 3.47, "density_g_per_cm3": 6.52, "volume_Å3_per_atom": 12.26, "magnetic_order_without_4f_moments": "antiferromagnetic", "kind_of_order_is_decided_in_this_method": true, "net_moment_without_4f_moments_μB_per_formula_unit": 0.0, "dimensions_of_bonding": 3, "is_polar": false, "nearest_neighbours_Å": {"Cr–O": 1.99, "Sc–O": 2.08, "Nd–O": 2.36}, "neighbours": {"Nd": "8 O at 2.36 to 2.79 Å [1 more O at 3.22 Å]", "Sc": "6 O (4 at 2.08 and 2 at 2.09 Å) [ScO₆ octahedron]", "Cr": "6 O (2 at 1.99, 2 at 2.00 and 2 at 2.01 Å) [CrO₆ octahedron]", "O1": "1 Cr at 2.00 Å, 1 Sc at 2.08 Å (Cr–O–Sc 149°) and 2 Nd at 2.36 and 2.45 Å", "O2": "1 Cr at 1.99 Å, 1 Sc at 2.09 Å (Cr–O–Sc 150°) and 3 Nd (1 at 2.39, 1 at 2.60 and 1 at 2.79 Å)", "O3": "1 Cr at 2.01 Å, 1 Sc at 2.08 Å (Cr–O–Sc 150°) and 3 Nd (1 at 2.39, 1 at 2.60 and 1 at 2.77 Å)"}, "shortest_distances_of_other_pairs_Å": {"Nd–Cr": 3.21, "Nd–Sc": 3.21, "Nd–Nd": 3.85, "Sc–Cr": 3.93}, "lowest_mixture_of_other_formulas": [{"formula": "NdCrO3", "space_group": "Pnma", "share_of_atoms": 0.5, "formation_energy_eV_per_atom": -3.157, "structure_is_from": "the Materials Project"}, {"formula": "NdScO3", "space_group": "Pnma", "share_of_atoms": 0.5, "formation_energy_eV_per_atom": -3.877, "structure_is_from": "the Materials Project"}], "energy_above_that_mixture_meV_per_atom": 5}, "notes_on_the_results": {"notes": ["Through its 8 O, Nd shares faces with 1 Sc and 1 Cr, edges with 4 Nd, 2 Sc and 2 Cr, and corners with 6 Nd, 1 Sc and 1 Cr. Through its 6 O, Sc shares faces with 2 Nd, edges with 4 Nd, and corners with 2 Nd and 6 Cr. Through its 6 O, Cr shares faces with 2 Nd, edges with 4 Nd, and corners with 2 Nd and 6 Sc.", "Occupations of the d shells' natural orbitals, out of 1 for each spin, with U = 1 eV on Cr: Cr, majority 0.98 × 3, 0.30 × 2 and minority 0.24 × 2, 0.10, 0.09 × 2.", "The band gap is indirect, from the zone-boundary point k = (0.5, 0.5, 0) to Γ. The least direct gap lies at the zone-boundary point k = (0.5, 0.5, −0.5). Here k is in the reciprocal axes of the conventional cell."]}, "run_times": {"relaxation_and_ground_state": ["The learned potential PET-OMat, first guess at the structure, which DFT may not use (20 atoms): 7 s on 4 vCPUs (Intel Xeon).", "Our DFT code, r²SCAN+U single point, 6 runs (20 atoms): from 13 s (24 k-points, light settings) to 27 s (36 k-points, spin-polarised) on 4 vCPUs (Intel Xeon), summing to 1.9 min.", "Our DFT code, r²SCAN+U single point, 8 runs (spin-polarised): from 11 s (40 atoms, 12 k-points, light settings) to 39 s (20 atoms, 150 k-points) on 16 vCPUs (Intel Xeon), summing to 2.5 min.", "Our DFT code, r²SCAN+U relaxation (20 atoms, 36 k-points, spin-polarised, 5 steps): 18 s on 16 vCPUs (Intel Xeon).", "Our DFT code, r²SCAN+U single point with band energies, 2 runs (20 atoms, 150 k-points, spin-polarised): 30 s (bands at 68 k-points) and 52 s (bands at 146 k-points) on 16 vCPUs (Intel Xeon).", "Together these used 75 vCPU-minutes."]}}